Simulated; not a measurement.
{"formula": "K2IrBr6", "space_group": "Fm-3m", "property": "plasma frequency and Fermi velocity", "method": {"name": "r²SCAN+rVV10", "program": "The DFT code and BoltzTraP2 26.3.1", "known_error": "In our tests on 28 metals, its plasma frequencies missed the measured ones by 13% in the median and were mostly too high, most of all in the magnets Fe and FeSn, at 1.7 and 2.6 times the measured."}, "notes": ["BoltzTraP2 interpolated the bands from 84 irreducible k-points. The sums over the Fermi surface are at 300 K, without spin–orbit coupling. The plasma frequency is Drude's, unscreened. All electrons are taken to have one mean free path λ, which isn't calculated. Correlations that make electrons heavier are left out.", "These are the figures of the magnetic order that is given, and can change much with that order.", "The remaining notes are on the crystal's structure and ground state.", "Without a U, r²SCAN+rVV10 can turn an insulating oxide or halide with moments into a metal.", "The magnetic orders were compared without spin–orbit coupling, which is strong on Ir, and can change which is lowest.", "r²SCAN+rVV10 can give a metal moments that are too large, or that the real one lacks, and can choose the wrong order."], "caution": "The crystal's structure or ground state is in some doubt; see the notes after the results.", "values": {"plasma_frequency_eV": 1.54, "rms_fermi_velocity_1e5_m_per_s": 2.3, "resistivity_times_mean_free_path_1e-16_ohm_m2": 48.4, "spin_polarisation_of_current_percent": -100}, "structure": {"cell": {"a": 10.167}, "sites": [["K", "8c", 0.25, 0.25, 0.25], ["Ir", "4a", 0, 0, 0], ["Br", "24e", 0.2432, 0, 0]], "relaxed_in": "r²SCAN+rVV10", "starting_structure": "a calculated one from the Materials Cloud three-dimensional crystals database, as copied in the data set Massive Atomic Diversity"}, "ground_state": {"method": "r²SCAN+rVV10", "program": "dft", "energy_above_hull_meV_per_atom": 8, "magnetic_order": "ferromagnetic"}, "notes_on_the_results": {"notes": ["The mean plasma frequency is 0.02 eV for the majority spin and 1.54 eV for the minority spin, which add in squares. In these sums the two spins have 0.00 and 0.50 states per eV and atom. With one relaxation time, the current's spin polarisation is 100%, in favour of the minority spin.", "The remaining notes are on the crystal's structure and ground state.", "The crystal lies 8 meV per atom above another structure of this formula, one built by analogy with a form of K₂SnBr₆, in space group P4/mnc.", "The Ir ions lie on a symmetry axis and, by a rough count from the net moment, may have their d level partly filled. Uniform strains that split it led to no clearly lower state, but no run started from a Jahn–Teller distortion that alternates from ion to ion. So r²SCAN+rVV10 could have missed a gap that needs such a distortion, or an order of the orbitals or charges.", "Spin–orbit coupling takes the ground state's largest spin moment from 0.51 to 0.19 μB."]}, "run_times": {"this_property": ["r²SCAN+rVV10 single point with band energies, 5 runs (9 atoms, 8×8×8 k-mesh, spin-polarised): from 7 s (bands at 20 k-points) to 25 s (bands at 320 k-points) on 16 vCPUs (AMD EPYC), summing to 73 s.", "BoltzTraP2, band interpolation and Boltzmann transport, 3 runs (9 atoms, 9 bands): from 3 s (20 irreducible k-points) to 3 s (84 irreducible k-points) on 4 vCPUs (Intel Xeon), summing to 9 s.", "Together these used 20 vCPU-minutes."]}}